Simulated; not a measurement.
{"formula": "SrGaSn", "space_group": "P-6m2", "property": "orbital make-up of the electronic states", "method": {"name": "r²SCAN, with Löwdin's projections of the states", "program": "our DFT code", "known_error": "In our tests on 61 crystals, our DFT code and VASP agreed within 0.05 eV on a centre and 1 point on a share nine times in ten, but another choice of orbitals often changes a share by 10 to 60% of itself, and typically moves a centre by 0.1 eV, or by 0.3 for an early metal's d and 0.7 for a metal's p."}, "notes": ["Our DFT code projects the states on free atoms' orbitals, made orthogonal by Löwdin's method, and our own script averages over energy, so counts and shares are approximate.", "A shell's centre is the mean energy of the middle 80% of its filled states, over all its element's atoms, and its marks are the means around their 10% and 90% points. Its count includes its share of the bonds, so a formally empty shell has one too.", "Energies are from the Fermi level, and states are counted down to −17 eV. A shell may have gaps between its marks, so its centre is a mean and needn't be a level. Weight in a distant band can pull a mark far out, and the centre too.", "Densities of states are of both spins, and are converged to about 5%, except beside narrow peaks and in dips. Those at the Fermi level are averaged over about 0.1 eV, so beside a steep edge they take in its tail.", "The rest of the states lies in shells that aren't named, such as most elements' outer s, or in no orbital, as between the atoms. Most metals' empty p shells aren't projected on, so their neighbours' counts and shares take in part of that weight.", "The empty d shell of Sr is projected on for the shares, and not for the counts.", "The d shell of Sr is wide enough to take in part of the neighbours' states, so its weight at the Fermi level can be too high.", "These states are calculated without spin–orbit coupling, which would split Sn 5p."], "values": {"filled_shells": {"Ga 4s": {"electrons_per_atom": 1.2, "centre_eV": -7.26, "lower_mark_eV": -9.8, "upper_mark_eV": -3.4}, "Ga 4p": {"electrons_per_atom": 2.6, "centre_eV": -3.01, "lower_mark_eV": -8.0, "upper_mark_eV": -0.6}, "Sn 5s": {"electrons_per_atom": 1.3, "centre_eV": -8.28, "lower_mark_eV": -10.0, "upper_mark_eV": -4.2}, "Sn 5p": {"electrons_per_atom": 3.2, "centre_eV": -3.0, "lower_mark_eV": -6.8, "upper_mark_eV": -1.1}}, "states_at_the_fermi_level_per_eV_per_atom": 0.37, "mean_states_per_eV_per_atom_in_ranges_from_the_fermi_level": {"−1.5 to 0 eV": 0.32, "−0.3 to 0 eV": 0.36, "0 to 0.3 eV": 0.41, "0 to 1.5 eV": 0.48}, "shares_at_the_fermi_level_percent": {"Sr 4d": 43, "Ga 4p": 26, "Sn 5p": 17, "Ga 4s": 7, "Sn 5s": 5, "the rest": 3}, "states_at_the_fermi_level_per_eV_per_atom_of_its_element": {"Sr 4d": 0.47, "Ga 4s": 0.072, "Ga 4p": 0.28, "Sn 5s": 0.052, "Sn 5p": 0.18}}, "structure": {"cell": {"a": 4.554, "c": 4.785}, "sites": [["Sr", "1a", 0, 0, 0], ["Ga", "1d", "1/3", "2/3", 0.5], ["Sn", "1f", "2/3", "1/3", 0.5]], "relaxed_in": "r²SCAN", "starting_structure": "a guess, made by putting other elements into another crystal's structure, and relaxing or resizing it with learned potentials"}, "ground_state": {"method": "r²SCAN", "program": "our DFT code", "energy_above_hull_meV_per_atom": 63, "magnetic_order": "none"}, "notes_on_the_results": {"notes": ["Within 1.5 eV of the Fermi level the density of states, per eV and atom and averaged over about 0.1 eV, is highest (0.64) at +0.55 eV. Within 1.5 eV of the Fermi level it is lowest (0.23) at −0.75 eV.", "The remaining notes are on the crystal's structure and ground state.", "The crystal lies 63 meV per atom above another structure of this formula, a measured one (COD 1539879) in space group P6_3/mmc."]}, "run_times": {"this_property": ["Our DFT code, r²SCAN single point with density of states, 2 runs (3 atoms, 648 k-points, 4,046-point k-mesh for the density of states): 29 to 45 s each on 4 vCPUs (Intel Xeon).", "Of these, the runs added for the analysis of the shells (methods run: r²SCAN) used 3.0 vCPU-minutes.", "Of these, the runs added for the analysis of the Fermi level (methods run: r²SCAN) used 1.9 vCPU-minutes.", "A calculation may also rest on runs that weren't added for it."]}}